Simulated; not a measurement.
{"formula": "Tl2SbI5", "space_group": "C2/m", "property": "Mössbauer parameters", "of": {"nucleus": "121Sb"}, "method": {"name": "r²SCAN+rVV10", "program": "dft", "known_error": "In our tests its isomer shifts missed 16 measured ones by 0.5 mm/s on average, and its quadrupole couplings missed 83 measured ones of various elements, three of them Sb's, by 10% in the median."}, "notes": ["The parameters are for atoms at rest. Velocities are for the γ ray of 37.13 keV. The coupling is eQVzz, for the ground level's tabulated quadrupole moment Q of −543 mb (Stone, IAEA, INDC(NDS)-0833, 2021).", "The isomer shift is against InSb, from the density at the nucleus by a straight line that is fitted to the measured shifts of 16 sites. In our tests that line put InSb itself at +0.47 mm/s, and not at zero. How well it ranks similar crystals hasn't been tested.", "Spin–orbit coupling is left out, which can move the gradients at and beside Tl, Sb and I. In our tests it moved some heavy elements' by next to nothing, and Bi's in Bi₂Se₃ by over half.", "The remaining notes are on the crystal's structure and ground state.", "The ground state's two gaps alone don't show whether spin–orbit coupling has inverted the bands.", "With spin–orbit coupling a gap in r²SCAN+rVV10 is usually too narrow, unless the bands are inverted, so it needn't be nearer the real one than the gap without."], "caution": "The crystal's structure or ground state is in some doubt; see the notes after the results.", "values": {"sites": {"Sb": {"isomer_shift_mm_per_s": -7.59, "quadrupole_coupling_mm_per_s": -2.31, "Vzz_1e21_V_per_m2": 5.27, "asymmetry": 0.11, "Vzz_axis": "along b (towards a neighbouring I)"}}}, "structure": {"cell": {"a": 13.131, "b": 6.006, "c": 9.79, "beta": 116.32}, "sites": [["Tl", "4i", 0.2477, 0, 0.6636], ["Sb", "2a", 0, 0, 0], ["I", "2b", 0, 0.5, 0], ["I", "4i", 0.006, 0, 0.3104], ["I", "4i", 0.255, 0, 0.1669]], "relaxed_in": "r²SCAN+rVV10", "starting_structure": "a calculated one from the Alexandria database"}, "ground_state": {"method": "r²SCAN+rVV10", "program": "dft", "energy_above_hull_meV_per_atom": 88, "magnetic_order": "none"}, "notes_on_the_results": {"notes": ["By Löwdin's projections, Sb's valence shell holds 1.94 s and 2.46 p electrons, of which the p orbital along the axis of Vzz holds 0.79 electrons, and the two across it 0.84 each on average. These counts move charge from anions to cations, so they compare only between sites with like neighbours, and to about 0.03 electron. In our tests an imbalance of under 0.2 electron followed the gradient poorly. In a few test crystals an s electron was worth about −19 mm/s of shift, and a p electron +1.", "The remaining notes are on the crystal's structure and ground state.", "The crystal's relaxation began in space group C2 with 8 atoms in the primitive cell, and ended within 0.03 Å of the higher symmetry of space group C2/m.", "In r²SCAN+rVV10, a gap as narrow as this crystal's is often half the real one, or less."]}, "run_times": {"this_property": ["r²SCAN+rVV10 single point with electric field gradients (8 atoms, 120 k-points): 47 s on 4 vCPUs (Intel Xeon).", "r²SCAN+rVV10 single point (8 atoms, 120 k-points): 58 s on 4 vCPUs (Intel Xeon).", "Together these used 7.0 vCPU-minutes."]}}